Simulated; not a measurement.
{"formula": "CuNiGaF6", "space_group": "P-31c", "property": "lattice thermal conductivity", "of": {"temperature_K": 600}, "method": {"name": "the phonons' Boltzmann equation with three-phonon, four-phonon and isotope scattering but none by spins, and wave-like tunnelling between branches, on forces from r²SCAN+U", "program": "The DFT code, phono3py 4.13 and FourPhonon 1.3, with our own scripts for the force constants", "known_error": "In our tests near 300 K, some in PBEsol, crystals that were too anharmonic for this method or had imaginary modes came out at 0.3 to 4 times the measured value."}, "notes": ["The crystal is taken as perfectly ordered, and any mixing of its elements on one kind of site, as in a solid solution, would usually lower the conductivity, and greatly if their masses differ widely.", "The forces are those of the antiferromagnetic state that was calculated, at 0 K. Heat that the spins carry is left out, and so is their scattering of phonons. That scattering would lower the lattice's part, above all where the spins are disordered. In our test at 300 K, MnF₂, MnO and MnTe, and NiO and Fe₂O₃ with a U, came out at 0.7 to 1.4 times their measured conductivities, but Cr₂O₃ at 3.4 times.", "Wavevectors q are in the reciprocal axes of the conventional cell.", "The remaining notes are on the crystal's structure and ground state.", "In our tests on five chlorides and bromides, the gap in r²SCAN with a U was up to 1.5 eV too narrow. We have tested no fluoride, whose gap may be several eV too narrow.", "r²SCAN+U can choose the wrong magnetic order, or give one to a crystal that really has none."], "caution": "Some of these results are doubtful; see the notes after them.", "values": {"conductivity_W_per_m_K": null}, "structure": {"cell": {"a": 5.154, "c": 9.231}, "sites": [["Cu", "2b", 0, 0, 0], ["Ni", "2c", "1/3", "2/3", 0.25], ["Ga", "2d", "2/3", "1/3", 0.25], ["F", "12i", 0.0162, 0.366, 0.6372]], "relaxed_in": "r²SCAN+U (U = 2.4 eV on Ni)", "starting_structure": "a calculated one from the Alexandria database"}, "ground_state": {"method": "r²SCAN+U", "program": "dft", "energy_above_hull_meV_per_atom": 117, "magnetic_order": "antiferromagnetic", "kind_of_order_is_decided_in_this_method": false}, "notes_on_the_results": {"notes": ["The conductivity isn't settled, since at 600 K the calculated widths of its phonons are on average 11.4% of their frequencies, and we trust this perturbation theory only up to 8%. Without four-phonon scattering, whose calculated rates are unsure once they are so high, the mean width would be 7.0%. The fitted force constants give no imaginary phonon.", "The solution itself came to 1.21 W/(m K), as a mean over directions. That and the figures below may be far off, and count as no values. In our tests, crystals that were too anharmonic mostly came out at 0.4 to 0.9 times their measured conductivities, but CuI at 4 times. The force constants were fitted to the forces in 78 randomly displaced supercells, without the long-range forces of Born charges, which couldn't be calculated.", "By direction, the solution came to 1.48 W/(m K) in the plane of a and b, and 0.68 along c.", "The heat capacity is 3.36 MJ/(m³ K). In displacements as large as classical thermal motion's, the cubic forces are 29% of the harmonic ones. The strongest bonds set that figure, which says little of a loosely held atom. Over all the modes, most of which carry little heat, the phonons' widths are on average 11.4% of their frequencies, and would be 7.0% without four-phonon scattering. Four-phonon collisions make 34% of the scattering of those that carry the heat.", "Half of the heat is carried by phonons below 58 cm⁻¹, and nine tenths below 258, in a spectrum that reaches 511. Half is carried by free paths of over 2.0 nm, in modes that hold 2.6% of the heat capacity. Half is carried by phonons that are faster than 2.0 km/s, and half by those that live longer than 0.96 ps. These medians follow whichever modes still carry the heat, so more scattering can raise them. Those figures are of the mean over directions. In the worst one, half of the heat is carried by modes that hold 1.1% of the heat capacity, and the carriers' velocities have a median component that way of 1.1 km/s, and their lifetimes a median of 1.1 ps. In the best, those are 1.6%, 1.6 km/s and 0.93 ps.", "By frequency, in steps of 50 cm⁻¹ from zero, the shares of the heat are 41, 28, 7, 4, 9, 3, 2 and 3%, with 4% above 400. By branch, counted from the lowest at each wavevector, the first 6 carry 14, 22, 7, 11, 13 and 2%, and the other 48 together 31%.", "These are the 8 modes with the largest shares of the heat on this mesh of 405 wavevectors, each with its number of equivalent wavevectors, its frequency, speed and lifetime, and their joint share: branch 5 at q = (1/9, 0, 1/5), ×12, 47 cm⁻¹, 4.7 km/s, 1.8 ps, 5.6%; branch 2 at q = (1/9, 0, 0), ×6, 19 cm⁻¹, 2.2 km/s, 10 ps, 4.2%; branch 2 at q = (1/9, 0, 1/5), ×12, 22 cm⁻¹, 2.3 km/s, 4.0 ps, 2.9%; branch 4 at q = (1/9, 0, 0), ×6, 44 cm⁻¹, 5.1 km/s, 1.2 ps, 2.5%; branch 1 at q = (1/9, 0, 1/5), ×12, 21 cm⁻¹, 2.1 km/s, 3.1 ps, 2.0%; branch 2 at q = (2/9, −1/9, 1/5), ×6, 36 cm⁻¹, 2.3 km/s, 5.3 ps, 1.6%; branch 2 at q = (1/9, 1/9, 0), ×6, 34 cm⁻¹, 2.4 km/s, 4.4 ps, 1.5%; branch 2 at q = (2/9, 1/9, 0), ×12, 50 cm⁻¹, 2.2 km/s, 2.6 ps, 1.3%. The modes nearest Γ also stand for the longer waves that the mesh misses, so their shares, and those of the lowest frequencies, depend on the mesh. The four-phonon rates are sampled at random, so the lifetime and share of a mode that is scattered mostly that way can be far off.", "It would be 33% higher without four-phonon scattering, the same with one isotope of each element, and 1% lower by relaxation times, which treat every collision as resisting the flow. Tunnelling between modes gives 47% of it, or 0.56 W/(m K), which is left out of the shares of the heat above. Our own correction for the longest sound waves, which phono3py's mesh samples poorly, gives 4% of the conductivity. In grains of 100 nm, whose walls scatter every phonon, it is 1.18 W/(m K), or 98% as much. That includes 0.57 W/(m K) of tunnelling, which was calculated again with the walls' scattering added to the modes' widths. Of the heat in those grains, tunnelling aside, half is carried below 61 cm⁻¹ and nine tenths below 258, and the lowest three branches carry 42%. With tunnelling, the conductivity within such a grain is 1.44 W/(m K) along a, 1.44 along b and 0.66 along c. Tunnelling isn't calculated again for the mean values without four-phonon scattering and with one isotope of each element, but is held at 0.56 W/(m K).", "By the fitted force constants, the lowest optical mode at Γ is 22 cm⁻¹, moving the atoms mostly perpendicular to c, with 49% of its kinetic energy on F, 27% on Ga and 24% on Ni; and the lowest mode of the waves that double the cell, at A, is 18 cm⁻¹, moving the atoms mostly perpendicular to c, with 42% of its kinetic energy on F, 24% on Ga, 21% on Ni and 13% on Cu. Under 40 cm⁻¹ the fit can be off by tens of cm⁻¹, and can hide a weak instability. A mode can be low because its atoms are heavy, so these shares needn't show which atom is held most loosely.", "At 600 K its phonons are strongly damped. Heat then also shifts their frequencies, which is left out, and can change the value by a third or more.", "In its harmonic spectrum, by frozen waves, a mode at Γ or on the zone's boundary is too soft, beside the calculation's noise, to be sure of its frequency or that it's real.", "The remaining notes are on the crystal's structure and ground state.", "The magnetic order is undecided, since the lowest states are too close to rank with confidence.", "The gap depends on the order: in r²SCAN+U and on the same k-points, another state, with a net moment of 2.0 μB per formula unit, has a gap that is 0.06 eV narrower."]}, "run_times": {"this_property": ["Drawing of randomly displaced supercells: 2 s on 4 vCPUs (AMD EPYC).", "r²SCAN+U single point, 82 runs (spin-polarised): from 51 s (54 atoms, 3×3×3 k-mesh) to 9.2 min (90 atoms, 48 k-points) on 16 vCPUs, summing to 4.4 h.", "PBEsol+U single point, 4 runs (18 atoms, spin-polarised): from 9 s (32 k-points, light settings) to 17 s (48 k-points) on 4 vCPUs (Intel Xeon), summing to 52 s.", "PBEsol+U single point (18 atoms, 600 k-points, spin-polarised): 33 s on 16 vCPUs (Intel Xeon).", "PBEsol+U search for the lowest filling of the orbitals, 2 runs (18 atoms, 18 k-points, spin-polarised, light settings): 13 to 22 s each on 4 vCPUs (Intel Xeon).", "PBEsol+U relaxation (18 atoms, 196 k-points, spin-polarised, 4 steps): 19 s on 16 vCPUs (Intel Xeon).", "PBEsol+U single point with band energies, 3 runs (18 atoms, 600 k-points, spin-polarised): from 53 s (bands at 46 k-points) to 2.0 min (bands at 440 k-points) on 16 vCPUs (Intel Xeon), summing to 3.9 min.", "phono3py and FourPhonon, phonon Boltzmann transport with three-phonon scattering and randomly sampled four-phonon processes, after a fit of force constants to given forces (18 atoms, 405 three-phonon q-points): 3.6 min on 16 vCPUs (AMD EPYC).", "Together these used 72 vCPU-hours."]}}